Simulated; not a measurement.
{"formula": "Sb4O7", "space_group": "P-1", "property": "electric field gradients and quadrupole couplings", "method": {"name": "r²SCAN", "program": "dft", "known_error": "In our tests on 74 crystals, 83 quadrupole couplings of various elements lay typically 10% from the measured ones, and within 25% four times in five, though small ones can be far off."}, "notes": ["The gradients are for atoms at rest. Vzz is the tensor's principal value of largest size. A coupling is the size of eQVzz/h, for the isotope's tabulated quadrupole moment Q (Stone, IAEA, INDC(NDS)-0833, 2021). A site's number counts its element's sites in the structure's order.", "Spin–orbit coupling is left out, which can move the gradients at and beside Sb. In our tests it moved some heavy elements' by next to nothing, and Bi's in Bi₂Se₃ by over half.", "The remaining notes are on the crystal's structure and ground state.", "The gap in r²SCAN is typically 20 to 30% too narrow, by our tests."], "caution": "Some of these results are doubtful; see the notes after them.", "values": {"sites": {"Sb1": {"Vzz_1e21_V_per_m2": -4.19, "asymmetry": 0.99, "isotope": "121Sb", "quadrupole_coupling_size_MHz": 55.0, "highest_NQR_line_MHz": 14.6}, "Sb2": {"Vzz_1e21_V_per_m2": -13.6, "asymmetry": 0.18, "Vzz_axis": "towards a neighbouring O", "isotope": "121Sb", "quadrupole_coupling_size_MHz": 179, "highest_NQR_line_MHz": 53.2}, "Sb3": {"Vzz_1e21_V_per_m2": -35.2, "asymmetry": 0.29, "Vzz_axis": "at 60° to its shortest bond (to O)", "isotope": "121Sb", "quadrupole_coupling_size_MHz": 463, "highest_NQR_line_MHz": 137}, "Sb4": {"Vzz_1e21_V_per_m2": -38.1, "asymmetry": 0.45, "Vzz_axis": "at 50° to its shortest bond (to O)", "isotope": "121Sb", "quadrupole_coupling_size_MHz": 500, "highest_NQR_line_MHz": 145}, "Sb5": {"Vzz_1e21_V_per_m2": -34.1, "asymmetry": 0.35, "Vzz_axis": "at 46° to its shortest bond (to O)", "isotope": "121Sb", "quadrupole_coupling_size_MHz": 447, "highest_NQR_line_MHz": 131}, "O1": {"Vzz_1e21_V_per_m2": 11.1, "asymmetry": 0.47, "isotope": "17O", "quadrupole_coupling_size_MHz": 6.88, "highest_NQR_line_MHz": 1.98}, "O2": {"Vzz_1e21_V_per_m2": 10.7, "asymmetry": 0.72, "isotope": "17O", "quadrupole_coupling_size_MHz": 6.61, "highest_NQR_line_MHz": 1.83}, "O3": {"Vzz_1e21_V_per_m2": 7.66, "asymmetry": 0.84, "isotope": "17O", "quadrupole_coupling_size_MHz": 4.74, "highest_NQR_line_MHz": 1.29}, "O4": {"Vzz_1e21_V_per_m2": 9.73, "asymmetry": 0.74, "isotope": "17O", "quadrupole_coupling_size_MHz": 6.03, "highest_NQR_line_MHz": 1.66}, "O5": {"Vzz_1e21_V_per_m2": 10.7, "asymmetry": 0.55, "isotope": "17O", "quadrupole_coupling_size_MHz": 6.65, "highest_NQR_line_MHz": 1.89}, "O6": {"Vzz_1e21_V_per_m2": -9.58, "asymmetry": 0.53, "isotope": "17O", "quadrupole_coupling_size_MHz": 5.93, "highest_NQR_line_MHz": 1.69}, "O7": {"Vzz_1e21_V_per_m2": 9.06, "asymmetry": 0.74, "isotope": "17O", "quadrupole_coupling_size_MHz": 5.61, "highest_NQR_line_MHz": 1.55}}}, "structure": {"cell": {"a": 6.633, "b": 7.424, "c": 7.396, "alpha": 68.09, "beta": 85.11, "gamma": 75.57}, "sites": [["Sb", "1a", 0, 0, 0], ["Sb", "1b", 0, 0, 0.5], ["Sb", "2i", 0.2444, 0.5354, 0.399], ["Sb", "2i", 0.2859, 0.5561, 0.8592], ["Sb", "2i", 0.4546, 0.0291, 0.2385], ["O", "2i", 0.0992, 0.712, 0.1505], ["O", "2i", 0.1133, 0.9416, 0.764], ["O", "2i", 0.2098, 0.7478, 0.5179], ["O", "2i", 0.2075, 0.1485, 0.3697], ["O", "2i", 0.2809, 0.0475, 0.0238], ["O", "2i", 0.4812, 0.3236, 0.1151], ["O", "2i", 0.4814, 0.4138, 0.7051]], "relaxed_in": "r²SCAN", "starting_structure": "a guess, made by putting other elements into another crystal's structure, and relaxing or resizing it with learned potentials"}, "ground_state": {"method": "r²SCAN", "program": "dft", "energy_above_hull_meV_per_atom": 44, "magnetic_order": "none"}, "notes_on_the_results": {"notes": ["By Löwdin's projections, Sb3's p orbital along the axis of Vzz holds 0.84 electrons, and the two across it 0.53 each on average; Sb4's p orbital along the axis of Vzz holds 0.78 electrons, and the two across it 0.51 each on average; Sb5's p orbital along the axis of Vzz holds 0.78 electrons, and the two across it 0.52 each on average. These counts move charge from anions to cations, so they compare only between sites with like neighbours, and to about 0.03 electron. In our tests such counts followed large changes of a gradient, but not always those of about 10%.", "Where the asymmetry is near 1, Vzz's sign and axis say little.", "The remaining notes are on the crystal's structure and ground state.", "Learned potentials relaxed some other structures of this formula and put them higher, and DFT didn't calculate them, so one may still be lower."]}, "run_times": {"this_property": ["r²SCAN single point with electric field gradients (22 atoms, 120 k-points): 13 s on 16 vCPUs (AMD EPYC).", "r²SCAN single point (22 atoms, 120 k-points): 19 s on 16 vCPUs (AMD EPYC).", "Together these used 8.5 vCPU-minutes."]}}